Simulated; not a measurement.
{"formula": "Ni4TiS4", "space_group": "I-42m", "property": "relaxed structure and formation energy", "method": {"name": "r²SCAN", "program": "dft", "known_error": "On magnetic metals in our tests, it missed measured formation enthalpies by 0.08 eV per atom and volumes by 2% on average. Its competing phases and elements may have used any of our builds. Put on one zero, their energies agreed within 0.13 meV per atom in nine of ten, but about one magnetic run in fifty ended in another state."}, "notes": ["A learned potential took the relaxation's first steps, and DFT finished it. No distortion of lower symmetry was looked for, except any that an order of spins or orbitals brings, so the crystal may be unstable against one.", "The hull is built from a list of measured and predicted phases of these elements, in the same method. Most of those were relaxed by a learned potential and then loosely by DFT, which in a few left the potential's cell as it was.", "In our tests the cohesive energies of 22 transition metals missed by 0.4 eV per atom on average, and a compound carries its elements' errors in proportion.", "The states at the Fermi level are averaged over about 0.1 eV.", "A label such as Ni1 counts that element's sites, in the structure's order.", "Our list of phases has no other structure of this formula, so none was compared."], "caution": "Some of these results are doubtful; see the notes after them.", "structure": {"cell": {"a": 5.21, "c": 10.286}, "sites": [["Ni", "4c", 0, 0.5, 0], ["Ni", "4e", 0, 0, 0.2549], ["Ti", "2a", 0, 0, 0], ["S", "8i", 0.2454, 0.2454, 0.372]], "relaxed_in": "r²SCAN", "before_relaxation": {"source": "a calculated one from the Alexandria database", "space_group": "I-42m", "cell": {"a": 5.246, "c": 10.364}, "sites": [["Ni", "4c", 0, 0.5, 0], ["Ni", "4e", 0, 0, 0.255], ["Ti", "2a", 0, 0, 0], ["S", "8i", 0.2459, 0.2459, 0.3721]]}}, "values": {"formation_energy_eV_per_atom": -0.637, "energy_above_hull_meV_per_atom": 131, "cohesive_energy_eV_per_atom": 4.54, "band_gap_eV": 0.0, "states_at_fermi_level_per_eV_per_atom": 0.69, "unenhanced_sommerfeld_coefficient_mJ_per_K2_per_mol_of_atoms": 1.63, "density_g_per_cm3": 4.89, "volume_Å3_per_atom": 15.51, "magnetic_order": "antiferromagnetic", "kind_of_order_is_decided_in_this_method": false, "net_moment_μB_per_formula_unit": 0.0, "dimensions_of_bonding": 3, "is_polar": false, "nearest_neighbours_Å": {"Ni–S": 2.17, "Ti–S": 2.29}, "neighbours": {"Ni1": "4 S at 2.26 Å and 2 Ti at 2.60 Å [NiS₄ tetrahedron]", "Ni2": "4 S (2 at 2.17 and 2 at 2.28 Å) and 1 Ti at 2.62 Å [NiS₄ tetrahedron]", "Ti": "4 S at 2.29 Å and 6 Ni (4 at 2.60 and 2 at 2.62 Å) [TiS₄ tetrahedron]", "S": "4 Ni (1 at 2.17, 2 at 2.26 and 1 at 2.28 Å) and 1 Ti at 2.29 Å"}, "shortest_distances_of_other_pairs_Å": {"Ni–Ni": 3.63}, "lowest_mixture_of_other_formulas": [{"formula": "Ni3S2", "space_group": "R32", "share_of_atoms": 0.556, "formation_energy_eV_per_atom": -0.432, "structure_is_from": "the Materials Project"}, {"formula": "NiTiS2", "space_group": "Pnma", "share_of_atoms": 0.444, "formation_energy_eV_per_atom": -1.189, "structure_is_by_analogy": true}], "energy_above_that_mixture_meV_per_atom": 131}, "notes_on_the_results": {"notes": ["Through its 4 S, Ni1 shares edges with 2 Ti, and corners with 12 Ni (Ni–S–Ni 109 to 110°). Through its 4 S, Ni2 shares an edge with 1 Ti, and corners with 12 Ni (Ni–S–Ni 109 to 111°) and 2 Ti. Through its 4 S, Ti shares edges with 6 Ni, and corners with 4 Ni.", "The formation energy is relative to ferromagnetic fcc Ni, ω-Ti (lower in r²SCAN than its usual form) and orthorhombic S₈.", "The magnetic order is undecided, since the lowest states are too close to rank with confidence. DFT often gives a metal weak moments that the real one lacks, so this one's may not be real."]}, "run_times": {"relaxation_and_ground_state": ["The learned potential PET-OMat, first guess at the structure, which DFT may not use (9 atoms): 13 s on 4 vCPUs (AMD EPYC).", "r²SCAN single point, 9 runs (9 atoms): from 8 s (400 k-points, light settings) to 34 s (600 k-points, spin-polarised) on 4 vCPUs (AMD EPYC), summing to 3.1 min.", "r²SCAN single point, 7 runs (18 atoms, spin-polarised): from 20 s (300 k-points) to 82 s (256 k-points, light settings) on 16 vCPUs (AMD EPYC), summing to 4.7 min.", "r²SCAN relaxation, 2 runs (9 atoms, 245 k-points, spin-polarised, 5 steps): 11 to 14 s each on 16 vCPUs (AMD EPYC).", "r²SCAN single point with band energies (18 atoms, 300 k-points, bands at 108 k-points, spin-polarised): 48 s on 16 vCPUs (AMD EPYC).", "Together these used 1.8 vCPU-hours."]}}